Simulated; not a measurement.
{"formula": "HfC", "space_group": "Fm-3m", "property": "relaxed structure and ground state", "method": {"name": "LDA", "program": "dft", "in_general": "The crystal is relaxed with density functional theory in a plane-wave PAW code, using LDA, the local density approximation, with spin. DFT starts from a learned potential's guess (PET-MAD or PET-OMat) where that lies near the starting structure, and from the starting structure too where the guess goes far. A few collinear magnetic orders are tried wherever a moment survives, and the relaxation keeps the starting symmetry unless such an order lowers it. All this is at 0 K, for perfectly ordered crystals, without zero-point energy, spin–orbit coupling, a Hubbard U or long-range dispersion forces.", "caveats": ["Its PAW files were made for PBE, and in tests two programs' LDA formation energies typically differed by 0.01 eV per atom, and by 0.02 in oxides."]}, "values": {"volume_Å3_per_atom": 11.95, "density_g_per_cm3": 13.24, "formation_energy_eV_per_atom": -1.018, "band_gap_eV": 0.0, "magnetic_order": "none"}, "structure": {"cell": {"a": 4.573}, "sites": [["Hf", "4a", 0, 0, 0], ["C", "4b", 0.5, 0.5, 0.5]], "relaxed_in": "LDA", "starting_structure": "a calculated one from the Materials Project", "before_relaxation": {"space_group": "Fm-3m", "cell": {"a": 4.634}, "sites": [["Hf", "4a", 0, 0, 0], ["C", "4b", 0.5, 0.5, 0.5]]}}, "notes_on_the_results": {"notes": ["Relaxed HfC: space group Fm-3m, 2 atoms in the primitive cell, 11.95 Å³ per atom, 13.24 g/cm³", "Neighbours: Hf has 6 C at 2.29 Å and 12 Hf at 3.23 Å [HfC₆ octahedron]. C has 6 Hf at 2.29 Å.", "Formation energy: −1.018 eV per atom, from hcp Hf (space group P6_3/mmc) and graphite (space group P6_3/mmc).", "Magnetism: no moments. No lower state came from starting with parallel spins.", "Band gap (LDA): none, so it is a metal. Its electrons could fill whole bands, but these overlap the next by at least 1.51 eV. The density of states at the Fermi level, averaged over about 0.1 eV, is 0.14 per eV per atom."]}, "run_times": {"this_calculation": ["LDA single point, 4 runs (2 atoms): from 1 s (7×7×7 k-mesh, spin-polarised) to 2 s (13×13×13 k-mesh, spin-polarised, light settings) on 4 vCPUs (AMD EPYC), summing to 5 s.", "LDA relaxation, 2 runs (2 atoms, 4 steps): 3 s (16×16×16 k-mesh) and 5 s (21×21×21 k-mesh) on 4 vCPUs (AMD EPYC).", "LDA single point with band energies (2 atoms, 12×12×12 k-mesh, bands at 256 k-points): 2 s on 4 vCPUs (AMD EPYC).", "Together these used 60 vCPU-seconds."]}}